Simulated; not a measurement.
{"series": "Guests put into the same voids of amorphous Ir₄₅Ta₅₅, in which only the guest changes", "guest": "Sb", "host": "amorphous Ir₄₅Ta₅₅", "what": "One extra Sb atom, put in turn into each cell's roomiest void and the roomiest that lies 4.5 Å or more from that, and the lowest way that was found out of the place in which it comes to rest. That can be the site of a host atom, which it has pushed away. These are single hops, often uphill or with neighbours moving too, and not a path across the film.", "method": "Plane-wave PAW DFT in our DFT code, in neutral cells at the host's own lattice, with a Gaussian smearing of 0.1 eV and no vibrational terms. r²SCAN relaxed the atoms to about 0.025 eV/Å, and ran climbing-image elastic bands to 0.06, at the one k-point (¼, ¼, ¼) and without the program's default test that a top has only one unstable direction. Its energies are single points with a search for lower electronic states, on a shifted 2×2×2 mesh, with a smooth cutoff centred on 570 eV, and are extrapolated to no smearing. PBEsol and RPBE have the same structures, scaled to the host's volume in that functional, with no relaxation or search of their own, so a very low barrier can come out negative. They start from r²SCAN's state, or for a foreign guest from V to Ni afresh, with a moment on it.", "search": "The learned potential PET-MAD-S 1.6 let the guest fall, up to six times, to any lower state that it found within 2 Å or behind a barrier under 0.3 eV. It then pulled it in up to 16 directions until it rested in a well 2 Å or more away, and relaxed up to six of those paths. r²SCAN ran up to four of the lowest. From r²SCAN's start, another learned potential then made bands to up to 32 points around the guest, and r²SCAN ran up to three of the lowest. Where r²SCAN met a lower start, both searches proposed again from there, for up to six rounds in all. r²SCAN's lowest band from the last start that moves the guest 1.8 Å or more is given, with any that ends in a well preferred.", "definitions": "The solution energy is the cell's with the guest, less the host's and that of an atom of the guest's element. Where the host relaxed to a lower state once the guest was taken out, that state is the reference (host_settled_by_eV). The barrier is the path's top over its start, and the top over the element is the sum of those two. Any settling of the glass along the path counts in its top and end. An element's reference is its crystal, relaxed in each functional: rhombohedral Sb. A rate is (kT/h) exp(−barrier/kT), with that prefactor assumed, for a guest that is already at the start. It ignores the hop back, and so is no rate of diffusion. Neighbours lie within 0.45 Å of the sum of the two covalent radii. Charges and volumes are Bader's, and are null where the program warned of unstable basins at or beside the guest, and for Be, whose charges proved erratic. Moments are Hirshfeld's, and in a host that is otherwise no magnet a small one on the cell alone may be an artefact. atoms_near lists those within 3.6 Å of the guest, by their x, y and z from it in Å. band is at the one k-point, and gives each image's distance of the guest from its start in Å, and its energy in eV. Of the other bands, an unfinished one was usually stopped as too high, so its top is no saddle, and one to no well ends under 0.05 eV below its top. band's_warnings are the program's own codes. estimated_change_at_a_relaxed_volume_eV comes from the pressures and the bulk modulus, and isn't included in any value.", "lab_check": "This missed its check. In 16 scored cases in glasses of metals alone, the main method's mean barrier was on average 48% from the measured activation energy of diffusion (Hahn et al., 1987; Dörner and Mehrer, 1991; Sharma et al., 1994; Faupel et al., 2003; Rigoni et al., 2024), and too low in all, where our mark was 20%. So these single hops' barriers and rates shouldn't be taken for those of long-range diffusion. Changes between guests in one glass were off by a mean of 0.18 eV, or 65% of their measured size, and 8 of the 8 over 0.3 eV had the right sign. Ag's mean barrier in CuZr was 32% over a doubtful measurement that we had set aside beforehand. No solution energy was checked.", "known_errors": "Sites differ, so in nitrides and carbides a case's mean solution energy has a standard error of about 0.24 eV (34% of its typical size), and its mean barrier one of 0.23 eV (18%). In other hosts those are 0.16 eV (26%) and 0.18 eV (16%). A missed path leaves a barrier too high, and a missed site leaves a solution energy too high and usually its barrier too low. A settling of the glass that no run exposed counts as binding, and leaves a solution energy too low. The later rounds of the search lowered the first round's top by over 0.1 eV in 161 of 791 voids. In 5% of hops the motion across the top is chiefly the host's, so the barrier of the guest's own step may differ. In 15 cases, a search twice as hard from another seed moved 90 solution energies by a mean of 0.24 eV (31% of their mean size): 22 down and 14 up by over 0.1 eV, and at worst by 2.0. It moved 88 barriers by a mean of 0.29 eV (22% of their mean size): 22 down and 24 up by over 0.1 eV, and at worst by 2.5. It moved those 15 cases' mean barriers by a mean of 0.16 eV (12% of their mean size). Going from the one k-point to the mesh moved 1309 barriers of voids and vacancies by a mean of 0.05 eV (5% of their mean size), and a 3×3×3 mesh then moved 16 voids' barriers by a mean of 0.02 eV (1% of their mean size). VASP's r²SCAN, on the same structures, differed from 23 barriers by a mean of 0.005 eV (0.5% of their mean size). The test of a top's order left 13 voids' barriers unchanged, 12 of them in metallic glasses. Three more, in trial cells of nitrides, gave no comparison, as the repeat found a lower start. No larger cell was tried.", "the_host": {"cells": "3 periodic cells with no surface, chosen from four or five for a low energy and no strong Bragg peak, though so small a cell can be partly ordered or demixed. Learned potentials quenched them from the melt (NEP89, under 1 GPa, at about 40 and 100 K/ps; PET-MAD-S 1.6 at about 70 K/ps). The learned PET-MAD-S 1.6 annealed each briefly and kept whichever of 630 or more local disturbances, swaps of unlike atoms among them, lowered it, and r²SCAN relaxed it to about zero stress. Such a glass can still settle further, and a deposited film can be more porous, less pure or crystalline.", "atoms_in_a_cell": {"Ir": 45, "Ta": 55}, "in_r²SCAN_without_spin": {"density_g_cm3": 18.39, "one_cell's_rough_bulk_modulus_GPa": 260, "states_at_the_Fermi_level_per_eV_and_atom": 0.63, "mean_Bader_charges_e": {"Ir": -1.43, "Ta": 1.17}}}, "over_the_voids": {"solution_energy_eV": {"count": 6, "mean": {"r²SCAN": 0.97, "PBEsol": 0.61, "RPBE": 0.95}, "r²SCAN's_range": [0.38, 1.39], "r²SCAN's_standard_error": 0.18, "methods'_agreement_beyond_0.05_eV": {"on_each_member's_sign": {"agree": 6, "disagree": 0}, "on_each_pair's_order": {"agree": 13, "disagree": 0, "too_close_to_tell": 2}}}, "barrier_eV": {"count": 6, "mean": {"r²SCAN": 1.62, "PBEsol": 1.65, "RPBE": 1.52}, "r²SCAN's_range": [2.57], "r²SCAN's_standard_error": 0.26, "methods'_agreement_beyond_0.05_eV": {"on_each_member's_sign": {"agree": 6, "disagree": 0}, "on_each_pair's_order": {"agree": 12, "disagree": 2, "too_close_to_tell": 1}}}, "top_over_the_element_eV": {"count": 6, "mean": {"r²SCAN": 2.58, "PBEsol": 2.26, "RPBE": 2.47}, "r²SCAN's_range": [1.69, 3.87], "r²SCAN's_standard_error": 0.32, "methods'_agreement_beyond_0.05_eV": {"on_each_member's_sign": {"agree": 6, "disagree": 0}, "on_each_pair's_order": {"agree": 14, "disagree": 0, "too_close_to_tell": 1}}}}, "voids": [{"cell": 1, "took_the_site_of_a_host_atom": "Ir", "solution_energy_eV": {"r²SCAN": 1.28, "PBEsol": 1.04, "RPBE": 1.33}, "barrier_eV": {"r²SCAN": 1.14, "PBEsol": 1.04, "RPBE": 1.06}, "top_over_the_element_eV": {"r²SCAN": 2.42, "PBEsol": 2.07, "RPBE": 2.39}, "end_over_start_eV": {"r²SCAN": 0.36, "PBEsol": 0.19, "RPBE": 0.32}, "log10_of_the_hop's_rate_per_s": {"100 °C": {"r²SCAN": -2.5, "PBEsol": -1.1, "RPBE": -1.4, "spread": 1.4}, "400 °C": {"r²SCAN": 4.6, "PBEsol": 5.4, "RPBE": 5.2, "spread": 0.8}}, "in_r²SCAN": {"start's_distance_from_the_void_Å": 1.5, "at_the_start": {"neighbours": {"Ir": {"count": 1, "shortest_Å": 2.58, "mean_Å": 2.58}, "Ta": {"count": 10, "shortest_Å": 2.66, "mean_Å": 2.99}}, "charge_e": -0.7, "volume_Å³": 21.2, "moment_μB": 0.0, "atoms_near": "Ir -0.30 1.87 -1.75; Ta 0.29 -0.06 2.65; Ta -0.42 -1.83 -1.98; Ta 2.02 0.09 -2.09; Ta -1.88 -2.14 0.61; Ta 2.73 0.54 1.00; Ta -2.48 -0.03 -1.66; Ta -0.89 2.75 0.85; Ta -2.86 0.58 1.18; Ta 0.88 -3.02 0.43; Ta 1.82 2.84 -0.34; Ir 3.00 -1.84 -0.62"}, "host_atoms_displaced_over_1_Å_at_the_start": {"Ir": 1}, "rise_in_the_cell's_pressure_on_insertion_GPa": 2.93, "estimated_change_at_a_relaxed_volume_eV": {"solution_energy": -0.18, "barrier": 0.0}, "at_the_top": {"neighbours": {"Ir": {"count": 3, "shortest_Å": 2.59, "mean_Å": 2.77}, "Ta": {"count": 6, "shortest_Å": 2.67, "mean_Å": 2.82}}, "charge_e": -0.52, "volume_Å³": 20.3, "moment_μB": 0.0, "atoms_near": "Ir -1.61 1.65 -1.19; Ir 1.77 -1.76 -0.82; Ta -1.20 0.42 2.35; Ta 0.79 0.37 -2.60; Ta 1.96 0.90 1.80; Ta -0.43 -2.78 0.42; Ta -1.67 -1.46 -1.89; Ta 0.63 2.85 -0.13; Ir 1.12 -1.67 2.33"}, "moving_most_across_the_top": "Ta, 2.8 Å from the guest", "at_the_end": {"neighbours": {"Ir": {"count": 4, "shortest_Å": 2.58, "mean_Å": 2.8}, "Ta": {"count": 6, "shortest_Å": 2.74, "mean_Å": 2.89}}, "charge_e": -0.36, "volume_Å³": 20.0, "moment_μB": 0.0}, "jump_Å": 2.19, "neighbours_left_behind": 5, "other_atoms_that_moved_over_1_Å": ["Ir 2.0", "Ta 1.9"], "band": [[0.0, 0.0], [0.3, 0.13], [0.7, 0.52], [1.0, 0.89], [1.4, 1.04], [1.7, 0.9], [1.9, 0.69], [2.0, 0.47], [2.2, 0.27]], "other_bands'_tops_eV": ["1.04", "1.04", "1.04"], "moved_with_spin": false, "rise_in_the_cell's_pressure_from_start_to_top_GPa": -0.02}}, {"cell": 1, "solution_energy_eV": {"r²SCAN": 1.39, "PBEsol": 1.1, "RPBE": 1.41}, "barrier_eV": {"r²SCAN": 1.64, "PBEsol": 1.82, "RPBE": 1.59}, "top_over_the_element_eV": {"r²SCAN": 3.03, "PBEsol": 2.91, "RPBE": 3.0}, "end_over_start_eV": {"r²SCAN": 0.74, "PBEsol": 1.0, "RPBE": 0.77}, "log10_of_the_hop's_rate_per_s": {"100 °C": {"r²SCAN": -9.3, "PBEsol": -11.6, "RPBE": -8.6, "spread": 3.0}, "400 °C": {"r²SCAN": 0.8, "PBEsol": -0.4, "RPBE": 1.2, "spread": 1.6}}, "in_r²SCAN": {"start's_distance_from_the_void_Å": 0.9, "at_the_start": {"neighbours": {"Ir": {"count": 4, "shortest_Å": 2.72, "mean_Å": 2.86}, "Ta": {"count": 7, "shortest_Å": 2.57, "mean_Å": 2.84}}, "charge_e": -0.47, "volume_Å³": 18.7, "moment_μB": 0.0, "atoms_near": "Ta 1.54 0.70 -1.94; Ta -2.41 -0.54 0.96; Ta 0.33 0.29 2.65; Ir 1.10 2.42 0.60; Ir 0.26 -1.94 -1.95; Ta 0.08 -2.62 0.92; Ta -1.75 0.08 -2.24; Ir -0.88 2.54 -1.23; Ta 2.80 0.52 0.79; Ir -1.44 2.06 1.62; Ir -2.17 -2.30 -0.95; Ta 2.64 -1.94 -0.79"}, "host_atoms_displaced_over_1_Å_at_the_start": {}, "rise_in_the_cell's_pressure_on_insertion_GPa": 2.67, "estimated_change_at_a_relaxed_volume_eV": {"solution_energy": -0.15, "barrier": -0.18}, "at_the_top": {"neighbours": {"Ir": {"count": 3, "shortest_Å": 2.53, "mean_Å": 2.61}, "Ta": {"count": 5, "shortest_Å": 2.62, "mean_Å": 2.85}}, "charge_e": -0.3, "volume_Å³": 20.1, "moment_μB": 0.0, "atoms_near": "Ir 0.99 1.95 -1.27; Ir -0.46 1.25 2.20; Ta -1.48 -1.74 1.27; Ta -0.92 -1.25 -2.19; Ir 2.17 1.35 0.98; Ta 2.31 -0.54 -1.46; Ta 1.28 -0.72 2.70; Ta -2.67 1.51 0.22"}, "moving_most_across_the_top": "the guest", "at_the_end": {"neighbours": {"Ir": {"count": 4, "shortest_Å": 2.56, "mean_Å": 2.81}, "Ta": {"count": 6, "shortest_Å": 2.72, "mean_Å": 2.98}}, "charge_e": -0.34, "volume_Å³": 21.0, "moment_μB": 0.0}, "jump_Å": 2.48, "neighbours_left_behind": 5, "other_atoms_that_moved_over_1_Å": ["Ir 1.7"], "band": [[0.0, 0.0], [0.3, 0.11], [0.7, 0.66], [1.1, 1.32], [1.4, 1.58], [1.9, 1.26], [2.2, 0.86], [2.5, 0.66]], "other_bands'_tops_eV": ["1.58", "1.87 (unfinished)", "1.89 (unfinished)", "2.02 (unfinished)"], "moved_with_spin": false, "rise_in_the_cell's_pressure_from_start_to_top_GPa": 1.3}}, {"cell": 2, "solution_energy_eV": {"r²SCAN": 0.38, "PBEsol": 0.17, "RPBE": 0.45}, "barrier_eV": {"r²SCAN": 2.2, "PBEsol": 2.18, "RPBE": 1.99}, "top_over_the_element_eV": {"r²SCAN": 2.58, "PBEsol": 2.36, "RPBE": 2.44}, "end_over_start_eV": {"r²SCAN": 2.04, "PBEsol": 2.19, "RPBE": 1.95}, "log10_of_the_hop's_rate_per_s": {"100 °C": {"r²SCAN": -16.9, "PBEsol": -16.6, "RPBE": -14.0, "spread": 2.9}, "400 °C": {"r²SCAN": -3.4, "PBEsol": -3.2, "RPBE": -1.7, "spread": 1.7}}, "in_r²SCAN": {"start's_distance_from_the_void_Å": 0.3, "at_the_start": {"neighbours": {"Ir": {"count": 5, "shortest_Å": 2.58, "mean_Å": 2.76}, "Ta": {"count": 6, "shortest_Å": 2.73, "mean_Å": 2.9}}, "charge_e": -0.14, "volume_Å³": 18.7, "moment_μB": 0.0}, "host_atoms_displaced_over_1_Å_at_the_start": {"Ir": 1}, "rise_in_the_cell's_pressure_on_insertion_GPa": 2.92, "estimated_change_at_a_relaxed_volume_eV": {"solution_energy": -0.15, "barrier": -0.09}, "at_the_top": {"neighbours": {"Ir": {"count": 4, "shortest_Å": 2.47, "mean_Å": 2.73}, "Ta": {"count": 6, "shortest_Å": 2.58, "mean_Å": 3.06}}, "charge_e": -0.08, "volume_Å³": 19.0, "moment_μB": 0.0}, "moving_most_across_the_top": "the guest", "at_the_end": {"neighbours": {"Ir": {"count": 3, "shortest_Å": 2.53, "mean_Å": 2.73}, "Ta": {"count": 5, "shortest_Å": 2.62, "mean_Å": 2.72}}, "charge_e": -0.44, "volume_Å³": 19.7, "moment_μB": 0.0}, "jump_Å": 2.56, "neighbours_left_behind": 7, "other_atoms_that_moved_over_1_Å": [], "band": [[0.0, 0.0], [0.2, 0.31], [0.7, 1.59], [1.4, 2.37], [1.9, 2.21], [2.3, 2.17], [2.5, 2.1], [2.6, 2.06]], "other_bands'_tops_eV": ["2.37", "2.79 (unfinished)", "3.05 (unfinished)", "3.17 (unfinished)", "3.20 (unfinished)"], "moved_with_spin": false, "rise_in_the_cell's_pressure_from_start_to_top_GPa": 0.71}}, {"cell": 2, "took_the_site_of_a_host_atom": "Ta", "solution_energy_eV": {"r²SCAN": 1.3, "PBEsol": 0.87, "RPBE": 1.23}, "barrier_eV": {"r²SCAN": 2.57, "PBEsol": 2.63, "RPBE": 2.41}, "top_over_the_element_eV": {"r²SCAN": 3.87, "PBEsol": 3.49, "RPBE": 3.63}, "end_over_start_eV": {"r²SCAN": 2.1, "PBEsol": 2.29, "RPBE": 2.06}, "log10_of_the_hop's_rate_per_s": {"100 °C": {"r²SCAN": -21.8, "PBEsol": -22.6, "RPBE": -19.6, "spread": 3.0}, "400 °C": {"r²SCAN": -6.1, "PBEsol": -6.5, "RPBE": -4.9, "spread": 1.6}}, "in_r²SCAN": {"start's_distance_from_the_void_Å": 2.2, "at_the_start": {"neighbours": {"Ir": {"count": 6, "shortest_Å": 2.59, "mean_Å": 2.84}, "Ta": {"count": 5, "shortest_Å": 2.91, "mean_Å": 3.07}}, "charge_e": 0.16, "volume_Å³": 18.7, "moment_μB": 0.0, "atoms_near": "Ir -1.17 -2.12 -0.91; Ir -0.19 -0.10 2.63; Ir 0.36 1.49 -2.30; Ta -2.60 0.59 -1.15; Ta 2.28 -0.72 1.65; Ta 1.90 2.23 0.27; Ir -0.74 2.85 -0.33; Ir 1.80 -2.32 -0.41; Ir -2.63 -0.63 1.54; Ta 2.80 0.05 -1.41; Ta -2.04 2.10 1.87"}, "host_atoms_displaced_over_1_Å_at_the_start": {"Ta": 2}, "rise_in_the_cell's_pressure_on_insertion_GPa": 2.71, "estimated_change_at_a_relaxed_volume_eV": {"solution_energy": -0.13, "barrier": -0.15}, "at_the_top": {"neighbours": {"Ir": {"count": 4, "shortest_Å": 2.43, "mean_Å": 2.61}, "Ta": {"count": 4, "shortest_Å": 2.79, "mean_Å": 3.04}}, "charge_e": 0.19, "volume_Å³": 19.2, "moment_μB": 0.0, "atoms_near": "Ir -0.27 -0.72 -2.31; Ir 0.13 1.14 2.19; Ir -2.36 0.36 0.97; Ta 2.61 0.09 0.98; Ir 2.22 -1.53 -1.20; Ta 0.76 -2.82 0.50; Ta -2.05 1.58 -1.81; Ta -0.41 -1.28 2.95; Ir -1.86 -2.73 0.55"}, "moving_most_across_the_top": "the guest", "at_the_end": {"neighbours": {"Ir": {"count": 5, "shortest_Å": 2.47, "mean_Å": 2.68}, "Ta": {"count": 5, "shortest_Å": 2.78, "mean_Å": 3.1}}, "charge_e": 0.29, "volume_Å³": 18.4, "moment_μB": 0.0}, "jump_Å": 2.07, "neighbours_left_behind": 5, "other_atoms_that_moved_over_1_Å": ["Ir 1.3"], "band": [[0.0, 0.0], [0.1, 0.08], [0.2, 0.27], [0.4, 0.81], [0.7, 1.71], [0.9, 2.28], [1.2, 2.57], [1.5, 2.47], [1.8, 2.26], [1.9, 2.17], [2.1, 2.11]], "other_bands'_tops_eV": ["2.57", "2.78", "4.33 (unfinished)", "3.63 (unfinished)"], "moved_with_spin": false, "rise_in_the_cell's_pressure_from_start_to_top_GPa": 1.22}}, {"cell": 3, "solution_energy_eV": {"r²SCAN": 0.49, "PBEsol": 0.24, "RPBE": 0.51}, "barrier_eV": {"r²SCAN": 1.2, "PBEsol": 1.08, "RPBE": 1.08}, "top_over_the_element_eV": {"r²SCAN": 1.69, "PBEsol": 1.32, "RPBE": 1.59}, "end_over_start_eV": {"r²SCAN": 0.91, "PBEsol": 0.84, "RPBE": 0.86}, "log10_of_the_hop's_rate_per_s": {"100 °C": {"r²SCAN": -3.4, "PBEsol": -1.7, "RPBE": -1.7, "spread": 1.7}, "400 °C": {"r²SCAN": 4.1, "PBEsol": 5.1, "RPBE": 5.1, "spread": 1.0}}, "in_r²SCAN": {"start's_distance_from_the_void_Å": 2.6, "at_the_start": {"neighbours": {"Ir": {"count": 4, "shortest_Å": 2.59, "mean_Å": 2.65}, "Ta": {"count": 5, "shortest_Å": 2.74, "mean_Å": 2.96}}, "charge_e": -0.03, "volume_Å³": 18.6, "moment_μB": 0.0}, "host_atoms_displaced_over_1_Å_at_the_start": {"Ta": 1}, "rise_in_the_cell's_pressure_on_insertion_GPa": 3.13, "estimated_change_at_a_relaxed_volume_eV": {"solution_energy": -0.19, "barrier": -0.02}, "at_the_top": {"neighbours": {"Ir": {"count": 3, "shortest_Å": 2.57, "mean_Å": 2.68}, "Ta": {"count": 6, "shortest_Å": 2.71, "mean_Å": 3.05}}, "charge_e": -0.19, "volume_Å³": 20.9, "moment_μB": 0.0}, "moving_most_across_the_top": "the guest", "at_the_end": {"neighbours": {"Ir": {"count": 4, "shortest_Å": 2.54, "mean_Å": 2.66}, "Ta": {"count": 6, "shortest_Å": 2.75, "mean_Å": 2.96}}, "charge_e": -0.06, "volume_Å³": 18.6, "moment_μB": 0.0}, "jump_Å": 2.26, "neighbours_left_behind": 5, "other_atoms_that_moved_over_1_Å": ["Ta 1.1", "Ir 1.0"], "band": [[0.0, 0.0], [0.3, 0.24], [0.5, 0.51], [1.0, 0.97], [1.6, 1.17], [2.2, 1.1], [2.1, 1.09], [2.2, 1.08], [2.3, 0.88]], "other_bands'_tops_eV": ["1.17", "3.20 (unfinished)", "4.19 (unfinished)"], "moved_with_spin": false, "rise_in_the_cell's_pressure_from_start_to_top_GPa": 0.13}}, {"cell": 3, "barrier_eV": {"PBEsol": 1.14, "RPBE": 1.0}, "end_over_start_eV": {"PBEsol": -0.04, "RPBE": 0.04}, "log10_of_the_hop's_rate_per_s": {"100 °C": {"r²SCAN": 0.2, "PBEsol": -2.5, "RPBE": -0.7, "spread": 2.7}, "400 °C": {"r²SCAN": 6.1, "PBEsol": 4.6, "RPBE": 5.6, "spread": 1.5}}, "in_r²SCAN": {"start's_distance_from_the_void_Å": 0.7, "at_the_start": {"neighbours": {"Ir": {"count": 4, "shortest_Å": 2.57, "mean_Å": 2.73}, "Ta": {"count": 5, "shortest_Å": 2.79, "mean_Å": 2.96}}, "charge_e": -0.06, "volume_Å³": 19.6, "moment_μB": 0.0, "atoms_near": "Ir -2.50 0.24 0.52; Ir -1.51 -1.86 -1.24; Ir 0.62 -2.43 1.04; Ta 2.50 0.10 1.22; Ta 0.64 2.43 -1.24; Ir 1.58 -0.29 -2.45; Ta -0.03 -0.34 2.94; Ta -2.04 0.95 -2.05; Ta 1.05 -2.62 -1.57; Ir -0.45 2.95 1.59; Ir 3.13 1.39 -1.10"}, "host_atoms_displaced_over_1_Å_at_the_start": {"Ir": 1, "Ta": 3}, "rise_in_the_cell's_pressure_on_insertion_GPa": 1.96, "estimated_change_at_a_relaxed_volume_eV": {"solution_energy": -0.07, "barrier": -0.08}, "at_the_top": {"neighbours": {"Ir": {"count": 6, "shortest_Å": 2.61, "mean_Å": 2.82}, "Ta": {"count": 5, "shortest_Å": 2.71, "mean_Å": 3.06}}, "charge_e": 0.18, "volume_Å³": 18.4, "moment_μB": 0.0, "atoms_near": "Ir 1.06 -0.88 -2.22; Ir -2.19 -1.50 -0.20; Ir 0.03 -1.89 1.89; Ta -0.19 2.69 0.31; Ir 2.32 1.80 0.15; Ta 1.78 0.41 2.32; Ta 0.67 -2.86 -0.60; Ir -0.54 1.56 -2.52; Ir -2.42 0.90 1.62; Ta -2.65 1.40 -0.91; Ta -1.23 -0.90 -3.17"}, "moving_most_across_the_top": "Ir, 2.6 Å from the guest", "at_the_end": {"neighbours": {"Ir": {"count": 6, "shortest_Å": 2.73, "mean_Å": 2.94}, "Ta": {"count": 7, "shortest_Å": 2.77, "mean_Å": 3.16}}, "charge_e": 0.11, "volume_Å³": 19.2, "moment_μB": 0.0}, "jump_Å": 2.18, "neighbours_left_behind": 2, "other_atoms_that_moved_over_1_Å": ["Ir 2.6", "Ir 1.2", "Ta 1.2", "Ir 1.0"], "band": [[0.0, 0.0], [0.4, 0.05], [0.6, 0.05], [0.6, 0.12], [0.7, -0.02], [0.8, 0.39], [1.0, 0.75], [1.5, 0.88], [1.9, 0.68], [2.1, 0.36], [2.2, -0.02]], "band's_warnings": ["neb_end_point"], "other_bands'_tops_eV": ["1.06"], "moved_with_spin": false, "rise_in_the_cell's_pressure_from_start_to_top_GPa": 0.81}}], "run_times": ["a search for paths on the learned potential PET-MAD-S 1.6 (101 atoms): 4,539 s on 16 vCPUs (AMD EPYC).", "r²SCAN relaxations and elastic bands in our DFT code, for a guest in a void, 11 runs (101 atoms): 65 to 164 s each on one H100.", "searches for saddles and their ends with a learned potential, and not DFT, 6 runs (101 atoms): 21 to 85 s each on one shared H100.", "searches for lower electronic states, and single points in r²SCAN, PBEsol and RPBE, in our DFT code, 7 runs (100 to 101 atoms): 60 to 200 s each on one H100.", "r²SCAN relaxation of an element's crystal in our DFT code (2 atoms): 57 s on 8 vCPUs (Intel Xeon Platinum 8259CL).", "PBEsol relaxation of an element's crystal in our DFT code (2 atoms): 18 s on 8 vCPUs (AMD EPYC 9755).", "RPBE relaxation of an element's crystal in our DFT code (2 atoms): 19 s on 8 vCPUs (AMD EPYC 9755).", "searches for lower electronic states, and single points in r²SCAN, PBEsol and RPBE, in our DFT code, 2 runs (100 atoms): 58 to 59 s each on one H200."]}